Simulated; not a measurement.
{"material": "amorphous SiO₂/largely crystalline HfO₂ with an oxide layer of 75% Pr and 25% P", "family": "dipole layers between amorphous silica and largely crystalline hafnia", "design": {"dopant": "Pr", "codopant": "P", "share": 25}, "added_cations_1e14_per_cm2": {"P": 1.81, "Pr": 5.44}, "method": "Learned potentials made this structure. NEP89 quenched the two films, and PET-MAD relaxed them, and then, with every mass set to 25 u, melted the middle of the stack at 5000 K, held it at 3200 K for 4.5 ps, cooled it to 1400 K in 9 ps and then to 100 K, and relaxed it. r²SCAN in our DFT code at 500 eV (PAW, Γ point, dipole correction) then relaxed it for up to 12 steps, towards 0.12 eV/Å. Atoms tagged 0 stayed where the potentials put them, and those tagged 2 moved as one body. The undoped stacks' and crystalline oxides' values were calculated beforehand in our DFT code, with the same PAW files. A threshold shift is the vacuum step of a blank, which is the same stack with a layer of HfO₂, less this stack's. The learned potential is poor for open 4f shells, so it melted La in place of Pr, and only the DFT relaxation tells the two apart. There Pr is trivalent, with its 4f electrons held in the core, so their levels are left out of the gap. In trials with P alone, no chain of bonds joined the silica to the hafnia in 3 of 16 cells. The shift of such a cell is that of two separate faces with the oxide between them, and not of a bonded gate stack.", "check_against_measurements": "This method missed its check: for six elements, differences between mean shifts were 0.32 V off, where 0.25 was allowed and predicting no change gives 0.44. That supports a large change's direction, and not its size. The other quantities are unchecked. No measured shift was compared for P. No measured shift was compared for Pr.", "limits": "There is no silicon channel, gate metal or fixed charge, and the layer was put at the interface by hand. The potentials have no explicit long-range electrostatics. PET-MAD's energies favour large dipoles more than r²SCAN's do, so it probably exaggerates differences between layers. The slab's free faces can set its gap. The melt's height is fixed by an assumed volume for each oxide, which the added thickness mostly repeats.", "note": "This is one small glass. Its step scatters from glass to glass by 0.6 to 1.2 V, depending on the layer, so only the mean of many is a prediction. A state's shares are as our DFT code divides it among the atoms, and another division would give other shares.", "caution": "Some of these results are doubtful; see the notes after them.", "zero_of_the_shifts": "The blank only adds HfO₂ to HfO₂, which should shift nothing, yet its vacuum step lies 0.26 ± 0.05 V from that of the stack with no layer, for an unknown cause. So the zero of these shifts is unsure by about that much, and those from the blank were mostly more negative than the measured ones.", "threshold_shift_of_all_cells_V": {"mean": -0.484, "standard_error": 0.085, "cells": 127, "mean_from_the_stack_with_no_layer": -0.223}, "r2SCAN": {"vacuum_step_hafnia_less_silica_eV": -0.259, "slab_gap_eV": 4.4, "highest_filled_state_shares": {"Si": 0.0, "O": 0.95, "Hf": 0.05, "Pr": 0.0, "P": 0.0}, "lowest_empty_state_shares": {"Si": 0.27, "O": 0.69, "Hf": 0.01, "Pr": 0.03, "P": 0.0}, "threshold_shift_V": -1.573, "largest_force_left_eV_per_angstrom": 0.074, "dopants": {"P": {"effective_coordination_number": 3.96, "oxygen_bond_angstrom": 1.541, "share_of_its_oxygens_on_Si": 0.25, "share_of_its_oxygens_on_Hf": 0.38}, "Pr": {"effective_coordination_number": 5.68, "oxygen_bond_angstrom": 2.42, "share_of_its_oxygens_on_Si": 0.5, "share_of_its_oxygens_on_Hf": 0.42}}, "Si_O_Si_bridges": 41, "oxygens_on_one_Si": 14, "O_O_bonds": 0}, "structure_from_the_learned_potentials": {"cell_angstrom": [10.5, 10.5, 30.0], "elements": "Si O O O O Si O Si O O O O O O O O Si O O O O Si Si O Si Si Si Si O O O O O O O O O Si O O O Si Si O O O Si O Si Si Si Si O O Si O O O O O O O Si Si O O Si Si O Si O O Hf O O O Hf O O Hf O Hf Hf Hf O O O Hf Hf Hf O O O O O O O O O O O Hf O Hf Hf O O O Hf Hf O Hf O Hf O O O O O Hf Hf O O O O O Hf O O O O Hf Hf O Hf O O O O O O O Hf Hf O O O O Pr Pr Pr O O O P P Pr Pr O Pr O O O O O O", "tags": "1111100110011010000000000111011101111111110010011001101101101011000000012121111111212112121212121221222211211111112122222122211122122111222212221111111111111111111111", "positions_angstrom": [[1.432, 9.743, 11.61], [5.982, 3.548, 10.99], [8.064, 9.292, 13.084], [2.145, 8.26, 11.836], [4.066, 0.027, 10.502], [8.188, 0.898, 6.932], [1.486, 5.811, 5.283], [3.857, 0.624, 11.984], [0.856, 3.856, 11.034], [5.612, 6.841, 7.279], [10.018, 4.666, 8.542], [8.599, 3.579, 10.418], [7.488, 5.505, 11.887], [2.063, 1.444, 7.903], [8.781, 9.078, 10.436], [3.98, 1.221, 5.954], [5.26, 0.381, 6.525], [0.76, 6.857, 7.598], [5.217, 0.581, 8.125], [10.128, 4.132, 6.036], [8.543, 2.496, 7.258], [6.962, 6.324, 8.078], [1.515, 7.2, 6.192], [6.756, 0.891, 6.12], [4.861, 9.972, 9.234], [1.968, 5.025, 11.101], [10.059, 2.88, 10.786], [8.013, 1.437, 15.629], [9.312, 0.175, 5.957], [3.904, 2.221, 11.924], [9.457, 6.901, 16.77], [3.501, 4.565, 10.997], [3.102, 7.544, 6.406], [10.484, 9.61, 12.29], [4.854, 0.169, 13.142], [2.328, 0.275, 12.458], [6.259, 9.416, 9.859], [9.567, 3.1, 13.745], [1.436, 10.186, 10.064], [10.491, 1.763, 9.628], [6.733, 5.443, 9.425], [3.548, 10.434, 17.074], [1.259, 4.335, 5.996], [4.125, 8.691, 8.54], [1.603, 5.923, 9.813], [7.865, 5.227, 7.212], [2.407, 1.551, 6.272], [9.466, 7.201, 12.289], [8.509, 6.031, 13.018], [0.943, 5.465, 8.419], [9.067, 4.085, 7.291], [7.724, 9.158, 9.228], [6.296, 0.883, 18.922], [0.387, 9.993, 7.822], [9.1, 8.787, 11.979], [7.86, 6.803, 14.244], [1.448, 0.438, 5.576], [9.413, 4.739, 13.5], [4.495, 9.428, 16.24], [7.754, 7.709, 8.511], [9.852, 2.332, 12.315], [8.077, 10.421, 8.277], [7.248, 4.499, 10.65], [4.596, 3.698, 11.841], [0.643, 8.482, 5.639], [5.111, 9.277, 6.2], [0.287, 9.986, 6.199], [4.492, 8.036, 7.084], [2.027, 2.975, 5.539], [0.948, 0.635, 8.823], [1.867, 4.512, 7.499], [0.148, 2.958, 14.944], [8.433, 9.665, 23.179], [8.65, 9.685, 21.087], [4.552, 9.658, 24.665], [3.411, 2.45, 20.92], [10.156, 0.92, 20.61], [8.583, 2.616, 20.987], [1.267, 0.932, 19.164], [2.389, 6.16, 19.181], [3.804, 0.286, 18.677], [4.968, 7.824, 20.515], [0.598, 0.904, 24.276], [2.146, 9.495, 19.464], [7.318, 0.916, 22.896], [5.965, 6.1, 20.573], [7.4, 8.584, 16.207], [5.85, 0.911, 24.289], [7.548, 7.235, 17.545], [3.19, 6.15, 23.185], [1.031, 7.656, 19.513], [1.743, 9.652, 24.703], [5.978, 2.685, 20.609], [4.552, 6.153, 24.667], [3.558, 7.882, 18.98], [1.745, 6.149, 24.704], [3.473, 4.366, 19.114], [6.998, 6.165, 24.717], [1.747, 2.65, 24.703], [0.972, 4.864, 19.773], [4.602, 4.409, 22.701], [0.6, 7.902, 24.28], [4.598, 0.906, 22.704], [0.599, 4.402, 24.279], [1.96, 2.96, 19.473], [1.938, 6.054, 17.229], [4.555, 2.661, 24.658], [7.462, 5.226, 16.815], [7.552, 2.529, 19.064], [9.87, 8.007, 20.567], [8.878, 0.844, 19.063], [4.843, 0.905, 20.487], [1.046, 3.134, 17.678], [9.754, 4.341, 20.621], [9.845, 0.916, 22.692], [0.594, 2.702, 20.901], [9.85, 7.91, 22.696], [4.602, 7.901, 22.707], [9.802, 9.665, 24.65], [5.849, 4.412, 24.291], [8.436, 6.165, 23.185], [3.418, 9.699, 21.015], [7.32, 7.913, 22.899], [6.998, 2.663, 24.711], [6.995, 9.663, 24.708], [5.958, 9.696, 20.897], [4.932, 4.433, 20.544], [8.175, 2.49, 14.339], [2.072, 0.902, 22.888], [9.804, 6.16, 24.658], [5.318, 3.906, 16.193], [8.434, 2.666, 23.18], [3.188, 9.652, 23.186], [0.643, 9.667, 20.853], [7.401, 9.787, 19.466], [9.014, 6.199, 21.022], [9.847, 4.413, 22.695], [2.076, 7.9, 22.895], [7.32, 4.418, 22.901], [2.072, 4.401, 22.89], [8.099, 2.357, 16.977], [9.806, 2.661, 24.652], [5.851, 7.909, 24.294], [3.188, 2.653, 23.181], [8.778, 8.297, 18.898], [3.174, 1.268, 16.23], [1.377, 7.639, 14.249], [5.35, 6.218, 17.255], [9.992, 4.662, 16.797], [9.52, 8.393, 15.092], [4.817, 2.231, 14.696], [3.728, 7.364, 13.619], [2.109, 9.564, 17.248], [8.895, 4.113, 18.855], [2.306, 7.313, 13.081], [6.005, 4.813, 17.166], [3.318, 7.354, 16.185], [6.096, 9.079, 14.316], [6.27, 8.211, 18.876], [0.725, 1.23, 16.601], [3.441, 6.194, 21.039], [6.561, 0.781, 15.331], [4.818, 4.097, 13.356], [1.887, 5.917, 12.494], [9.229, 0.323, 15.637], [6.094, 4.106, 18.556]]}, "structure_after_r2SCAN": {"cell_angstrom": [10.5, 10.5, 30.0], "elements": "Si O O O O Si O Si O O O O O O O O Si O O O O Si Si O Si Si Si Si O O O O O O O O O Si O O O Si Si O O O Si O Si Si Si Si O O Si O O O O O O O Si Si O O Si Si O Si O O Hf O O O Hf O O Hf O Hf Hf Hf O O O Hf Hf Hf O O O O O O O O O O O Hf O Hf Hf O O O Hf Hf O Hf O Hf O O O O O Hf Hf O O O O O Hf O O O O Hf Hf O Hf O O O O O O O Hf Hf O O O O Pr Pr Pr O O O P P Pr Pr O Pr O O O O O O", "tags": "1111100110011010000000000111011101111111110010011001101101101011000000012121111111212112121212121221222211211111112122222122211122122111222212221111111111111111111111", "positions_angstrom": [[1.461, 9.659, 11.571], [5.929, 3.45, 10.869], [8.091, 9.236, 13.001], [2.247, 8.205, 11.774], [4.02, 0.058, 10.443], [8.188, 0.898, 6.932], [1.486, 5.811, 5.283], [3.862, 0.522, 11.977], [0.786, 3.85, 10.998], [5.612, 6.841, 7.279], [10.018, 4.666, 8.542], [8.549, 3.523, 10.316], [7.422, 5.427, 11.794], [2.063, 1.444, 7.903], [8.825, 9.049, 10.385], [3.98, 1.221, 5.954], [5.26, 0.381, 6.525], [0.76, 6.857, 7.598], [5.217, 0.581, 8.125], [10.128, 4.132, 6.036], [8.543, 2.496, 7.258], [6.962, 6.324, 8.078], [1.515, 7.2, 6.192], [6.756, 0.891, 6.12], [4.861, 9.972, 9.234], [1.954, 4.956, 11.079], [10.01, 2.856, 10.728], [8.075, 1.19, 15.445], [9.312, 0.175, 5.957], [3.984, 2.12, 12.059], [9.565, 6.717, 16.465], [3.449, 4.395, 10.975], [3.102, 7.544, 6.406], [10.532, 9.449, 12.264], [4.869, -0.068, 13.041], [2.318, 0.216, 12.424], [6.262, 9.418, 9.856], [9.499, 3.022, 13.669], [1.42, 10.158, 10.044], [10.476, 1.753, 9.577], [6.678, 5.411, 9.379], [3.642, 10.167, 16.821], [1.259, 4.335, 5.996], [4.125, 8.691, 8.54], [1.634, 5.89, 9.802], [7.865, 5.227, 7.212], [2.407, 1.551, 6.272], [9.417, 7.102, 12.252], [8.406, 5.946, 12.953], [0.943, 5.465, 8.419], [9.067, 4.085, 7.291], [7.726, 9.158, 9.224], [6.359, 0.589, 18.685], [0.387, 9.993, 7.822], [9.114, 8.702, 11.919], [7.688, 6.758, 14.111], [1.448, 0.438, 5.576], [9.297, 4.657, 13.447], [4.619, 9.128, 16.081], [7.754, 7.709, 8.511], [9.803, 2.277, 12.231], [8.077, 10.421, 8.277], [7.187, 4.419, 10.57], [4.61, 3.623, 11.827], [0.643, 8.482, 5.639], [5.111, 9.277, 6.2], [0.287, 9.986, 6.199], [4.492, 8.036, 7.084], [2.027, 2.975, 5.539], [0.948, 0.635, 8.823], [1.867, 4.512, 7.499], [0.111, 2.878, 14.83], [8.506, 9.354, 22.919], [8.718, 9.376, 20.827], [4.625, 9.347, 24.406], [3.489, 2.138, 20.678], [10.218, 0.622, 20.346], [8.658, 2.316, 20.739], [1.314, 0.641, 18.867], [2.46, 5.854, 18.952], [3.861, 0.034, 18.418], [5.039, 7.54, 20.251], [0.671, 0.592, 24.016], [2.204, 9.202, 19.2], [7.39, 0.605, 22.636], [6.037, 5.831, 20.412], [7.531, 8.497, 16.096], [5.922, 0.6, 24.03], [7.674, 6.997, 17.254], [3.263, 5.838, 22.925], [1.12, 7.354, 19.295], [1.816, 9.34, 24.444], [6.047, 2.396, 20.355], [4.625, 5.841, 24.407], [3.632, 7.567, 18.651], [1.817, 5.837, 24.444], [3.574, 4.077, 18.873], [7.07, 5.853, 24.458], [1.82, 2.338, 24.443], [1.047, 4.553, 19.499], [4.675, 4.097, 22.442], [0.673, 7.59, 24.021], [4.671, 0.595, 22.444], [0.672, 4.09, 24.02], [2.064, 2.657, 19.24], [1.946, 5.75, 17.005], [4.628, 2.349, 24.399], [7.636, 4.946, 16.562], [7.628, 2.236, 18.824], [9.943, 7.708, 20.32], [8.94, 0.534, 18.815], [4.93, 0.614, 20.234], [1.299, 2.881, 17.404], [9.842, 4.03, 20.369], [9.918, 0.604, 22.432], [0.674, 2.395, 20.642], [9.922, 7.598, 22.437], [4.675, 7.589, 22.447], [9.875, 9.353, 24.39], [5.922, 4.1, 24.032], [8.508, 5.853, 22.925], [3.488, 9.364, 20.732], [7.393, 7.601, 22.639], [7.071, 2.351, 24.452], [7.068, 9.351, 24.449], [6.031, 9.4, 20.64], [5.028, 4.156, 20.302], [8.135, 2.322, 14.209], [2.144, 0.59, 22.628], [9.876, 5.848, 24.398], [5.47, 3.595, 16.063], [8.506, 2.354, 22.921], [3.261, 9.341, 22.927], [0.716, 9.382, 20.58], [7.467, 9.481, 19.2], [9.112, 5.888, 20.759], [9.92, 4.102, 22.436], [2.149, 7.588, 22.635], [7.393, 4.106, 22.641], [2.145, 4.089, 22.63], [8.082, 2.05, 16.805], [9.878, 2.35, 24.392], [5.924, 7.597, 24.034], [3.261, 2.341, 22.922], [8.869, 7.989, 18.656], [3.311, 0.977, 15.917], [1.474, 7.604, 14.189], [5.511, 5.97, 16.928], [10.252, 4.504, 16.672], [9.584, 8.309, 14.891], [4.99, 2.031, 14.52], [3.817, 7.236, 13.533], [2.186, 9.318, 16.958], [9.047, 3.766, 18.588], [2.386, 7.252, 13.021], [6.186, 4.563, 16.945], [3.447, 7.077, 16.059], [6.139, 8.829, 14.21], [6.365, 7.871, 18.652], [0.884, 1.007, 16.362], [3.506, 5.91, 20.778], [6.655, 0.495, 15.114], [4.93, 4.073, 13.298], [1.91, 5.864, 12.455], [9.371, 0.169, 15.409], [6.258, 3.947, 18.375]]}, "notes_on_the_results": {"known_limit": "Where our DFT code holds a lanthanide's 4f shell in the core, it uses pslibrary's PAW files with an added f projector. That projector was set by agreement with VASP, so a repeat in VASP isn't wholly independent. "}, "run_times": ["melt and quench of 2 cells with the learned potential PET-MAD, 64 runs (166 atoms): 2,110 to 5,185 s each on 4 vCPUs (AMD EPYC, Intel Xeon).", "r²SCAN relaxation in our DFT code, 127 runs (166 atoms): 153 to 1,042 s each on 16 vCPUs (AMD EPYC, Intel Xeon).", "HSE06 single point in our DFT code, 4 runs (166 atoms): 473 to 722 s each on 16 vCPUs (AMD EPYC)."]}